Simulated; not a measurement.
{"material": "amorphous SiO₂/largely crystalline HfO₂ with an oxide layer of 50% Ba and 50% Ga", "family": "dipole layers between amorphous silica and largely crystalline hafnia", "design": {"dopant": "Ga", "codopant": "Ba", "share": 50}, "added_cations_1e14_per_cm2": {"Ba": 3.63, "Ga": 3.63}, "method": "Learned potentials made this structure. NEP89 quenched the two films, and PET-MAD relaxed them, and then, with every mass set to 25 u, melted the middle of the stack at 5000 K, held it at 3200 K for 4.5 ps, cooled it to 1400 K in 9 ps and then to 100 K, and relaxed it. r²SCAN at 500 eV (PAW, Γ point, dipole correction) then relaxed it for up to 12 steps, towards 0.12 eV/Å. Atoms tagged 0 stayed where the potentials put them, and those tagged 2 moved as one body. The undoped stacks' and crystalline oxides' values were calculated beforehand in the DFT code, with the same PAW files. A threshold shift is the vacuum step of a blank, which is the same stack with a layer of HfO₂, less this stack's.", "check_against_measurements": "This method missed its check: for six elements, differences between mean shifts were 0.32 V off, where 0.25 was allowed and predicting no change gives 0.44. That supports a large change's direction, and not its size. The other quantities are unchecked. No measured shift was compared for Ba. No measured shift was compared for Ga.", "limits": "There is no silicon channel, gate metal or fixed charge, and the layer was put at the interface by hand. The potentials have no explicit long-range electrostatics. PET-MAD's energies favour large dipoles more than r²SCAN's do, so it probably exaggerates differences between layers. The slab's free faces can set its gap. The melt's height is fixed by an assumed volume for each oxide, which the added thickness mostly repeats.", "note": "This is one small glass. Its step scatters from glass to glass by 0.6 to 1.2 V, depending on the layer, so only the mean of many is a prediction. A state's shares are as the DFT code divides it among the atoms, and another division would give other shares.", "zero_of_the_shifts": "The blank only adds HfO₂ to HfO₂, which should shift nothing, yet its vacuum step lies 0.26 ± 0.05 V from that of the stack with no layer, for an unknown cause. So the zero of these shifts is unsure by about that much, and those from the blank were mostly more negative than the measured ones.", "threshold_shift_of_all_cells_V": {"mean": -0.695, "standard_error": 0.082, "cells": 128, "mean_from_the_stack_with_no_layer": -0.43}, "r2SCAN": {"vacuum_step_hafnia_less_silica_eV": -1.646, "slab_gap_eV": 4.061, "highest_filled_state_shares": {"O": 0.95, "Si": 0.03, "Hf": 0.0, "Ba": 0.02, "Ga": 0.0}, "lowest_empty_state_shares": {"O": 0.58, "Si": 0.03, "Hf": 0.11, "Ba": 0.23, "Ga": 0.05}, "threshold_shift_V": 0.912, "largest_force_left_eV_per_angstrom": 0.395, "dopants": {"Ba": {"effective_coordination_number": 5.43, "oxygen_bond_angstrom": 2.746, "share_of_its_oxygens_on_Si": 0.41, "share_of_its_oxygens_on_Hf": 0.55}, "Ga": {"effective_coordination_number": 3.86, "oxygen_bond_angstrom": 1.837, "share_of_its_oxygens_on_Si": 0.57, "share_of_its_oxygens_on_Hf": 0.36}}, "Si_O_Si_bridges": 43, "oxygens_on_one_Si": 10, "O_O_bonds": 0}, "structure_from_the_learned_potentials": {"cell_angstrom": [10.5, 10.5, 29.0], "elements": "O O Si O O O O O O O Si O O O Si Si O O Si Si O O Si Si O O Si O Si Si O Si Si Si Si Si O Si Si O Si O Si O O O O O Si O O O O O O Si O O O O O O O Si O O Si O O O O O O Hf Hf Hf O O O Hf O O O O O Hf O O O Hf Hf Hf O O O Hf O O O O O Hf O O O O O O O Hf O O O O Hf O Hf O O Hf Hf O O O Hf O O O O O Hf O Hf Hf Hf Hf O Hf O O O Hf O Hf Ba Ba Ba O O Ga Ga O O O O O O Ga O Ga O Ba", "tags": "101000101101001011110110100000111000111111111010111100001000001000010111221122212111221111121222212112122121221211111212211122222221111211122221111111111111111111", "positions_angstrom": [[8.968, 6.746, 12.258], [10.096, 2.97, 6.012], [1.168, 9.868, 11.182], [10.276, 7.886, 8.136], [8.275, 9.634, 7.492], [0.673, 5.413, 7.254], [8.693, 4.934, 10.244], [6.567, 9.819, 5.347], [0.609, 5.846, 9.568], [1.105, 0.839, 11.923], [7.968, 6.648, 6.361], [8.137, 4.533, 13.282], [10.433, 0.871, 7.557], [6.603, 4.826, 8.353], [7.605, 5.864, 12.449], [10.237, 1.318, 6.002], [5.348, 2.25, 12.564], [9.337, 1.104, 10.868], [6.565, 1.974, 11.557], [2.777, 5.165, 11.437], [8.426, 7.992, 5.506], [3.338, 2.008, 11.096], [8.528, 2.97, 13.632], [3.906, 7.888, 7.911], [3.497, 6.597, 11.124], [9.047, 0.356, 5.378], [1.273, 0.52, 8.388], [5.052, 3.951, 6.532], [8.095, 9.594, 5.879], [8.754, 8.41, 8.444], [7.703, 1.967, 12.724], [3.834, 8.164, 10.956], [3.115, 2.702, 9.645], [2.573, 0.771, 5.848], [4.541, 2.48, 6.983], [5.128, 10.182, 6.012], [2.575, 9.112, 11.574], [10.42, 1.988, 11.642], [9.493, 8.199, 12.818], [8.086, 9.167, 12.699], [7.119, 4.625, 9.917], [6.684, 6.703, 13.499], [3.803, 2.628, 12.535], [2.882, 4.281, 10.013], [1.426, 5.43, 12.224], [2.347, 10.496, 7.284], [6.565, 0.516, 10.908], [4.578, 6.407, 7.762], [10.17, 4.475, 9.762], [0.268, 3.321, 10.76], [6.612, 5.603, 11.161], [6.741, 3.124, 10.415], [7.896, 7.128, 7.93], [5.435, 1.147, 6.694], [3.135, 2.264, 6.186], [9.962, 4.317, 6.975], [8.443, 8.776, 9.946], [4.354, 2.448, 8.589], [2.32, 7.533, 7.673], [6.473, 6.124, 6.004], [8.878, 5.3, 6.251], [1.109, 0.936, 5.167], [3.995, 8.512, 9.389], [0.96, 6.769, 8.148], [9.624, 3.639, 8.421], [4.681, 8.892, 6.898], [5.628, 5.337, 7.155], [1.842, 1.926, 8.994], [3.78, 10.468, 5.088], [10.466, 8.968, 11.748], [3.674, 4.252, 12.507], [1.076, 9.968, 9.579], [5.769, 5.698, 21.901], [7.023, 2.196, 23.482], [8.582, 4.036, 18.612], [6.055, 2.232, 19.711], [8.492, 5.7, 22.088], [5.769, 2.197, 21.9], [5.731, 0.448, 23.857], [3.372, 7.428, 18.471], [5.73, 7.453, 23.857], [9.974, 2.628, 18.146], [2.861, 3.627, 16.513], [7.153, 7.595, 19.768], [0.477, 3.949, 23.849], [9.608, 7.449, 22.375], [1.861, 7.421, 20.021], [7.167, 3.947, 20.083], [7.262, 2.652, 17.878], [3.566, 0.493, 18.355], [5.718, 9.23, 16.363], [7.026, 9.195, 23.482], [9.818, 4.028, 20.278], [3.244, 2.2, 22.097], [5.772, 9.194, 21.899], [9.606, 3.949, 22.374], [0.477, 0.448, 23.85], [4.988, 9.394, 18.29], [8.493, 9.198, 22.088], [4.63, 3.978, 20.23], [7.291, 5.6, 18.089], [4.356, 7.452, 22.387], [5.344, 9.059, 14.43], [8.173, 7.447, 23.905], [2.918, 3.949, 23.909], [4.618, 7.417, 20.165], [5.73, 3.951, 23.857], [4.662, 2.294, 18.266], [8.171, 3.949, 23.901], [1.768, 9.198, 23.482], [1.828, 4.008, 19.898], [0.476, 7.449, 23.85], [7.306, 8.183, 16.925], [6.705, 0.439, 16.236], [5.948, 5.67, 19.758], [5.399, 3.149, 15.418], [0.566, 2.325, 19.769], [0.52, 5.693, 21.893], [4.617, 5.599, 18.242], [1.77, 5.696, 23.481], [7.025, 5.699, 23.482], [10.311, 0.418, 20.115], [2.135, 1.785, 18.711], [3.116, 1.954, 13.853], [9.607, 0.45, 22.376], [3.241, 9.201, 22.096], [2.917, 0.449, 23.912], [3.242, 5.7, 22.095], [0.516, 2.197, 21.895], [8.173, 0.447, 23.904], [4.358, 0.45, 22.388], [7.173, 0.467, 19.626], [8.546, 7.318, 18.344], [0.604, 9.022, 19.726], [6.113, 9.347, 19.918], [4.358, 3.951, 22.385], [9.801, 7.385, 20.225], [3.263, 3.963, 18.45], [4.04, 7.823, 16.557], [0.518, 9.194, 21.894], [8.49, 2.198, 22.088], [1.77, 2.198, 23.481], [2.916, 7.449, 23.91], [0.755, 5.748, 19.712], [5.58, 5.7, 15.758], [2.788, 9.673, 14.296], [0.516, 5.448, 14.358], [8.37, 2.738, 15.22], [2.141, 5.823, 18.135], [6.334, 8.472, 13.043], [3.754, 2.331, 15.59], [4.592, 0.48, 20.251], [5.133, 8.607, 11.73], [9.948, 8.773, 18.1], [2.287, 9.388, 18.553], [9.834, 5.692, 18.17], [10.281, 8.01, 14.184], [8.172, 10.201, 10.987], [10.073, 2.662, 13.136], [6.766, 2.251, 16.124], [3.732, 0.553, 16.308], [9.047, 0.45, 17.259]]}, "structure_after_r2SCAN": {"cell_angstrom": [10.5, 10.5, 29.0], "elements": "O O Si O O O O O O O Si O O O Si Si O O Si Si O O Si Si O O Si O Si Si O Si Si Si Si Si O Si Si O Si O Si O O O O O Si O O O O O O Si O O O O O O O Si O O Si O O O O O O Hf Hf Hf O O O Hf O O O O O Hf O O O Hf Hf Hf O O O Hf O O O O O Hf O O O O O O O Hf O O O O Hf O Hf O O Hf Hf O O O Hf O O O O O Hf O Hf Hf Hf Hf O Hf O O O Hf O Hf Ba Ba Ba O O Ga Ga O O O O O O Ga O Ga O Ba", "tags": "101000101101001011110110100000111000111111111010111100001000001000010111221122212111221111121222212112122121221211111212211122222221111211122221111111111111111111", "positions_angstrom": [[9.06, 6.885, 12.163], [10.096, 2.97, 6.012], [1.29, 9.916, 11.168], [10.276, 7.886, 8.136], [8.275, 9.634, 7.492], [0.673, 5.413, 7.254], [8.675, 4.884, 10.251], [6.567, 9.819, 5.347], [0.588, 5.863, 9.574], [1.17, 0.889, 11.897], [7.968, 6.648, 6.361], [8.285, 4.647, 13.03], [10.433, 0.871, 7.557], [6.603, 4.826, 8.353], [7.698, 5.996, 12.32], [10.237, 1.318, 6.002], [5.292, 2.06, 12.558], [9.421, 1.146, 10.797], [6.505, 1.997, 11.51], [2.894, 5.206, 11.428], [8.426, 7.992, 5.506], [3.343, 2.052, 11.022], [8.554, 3.106, 13.458], [3.906, 7.888, 7.911], [3.559, 6.668, 11.125], [9.047, 0.356, 5.378], [1.273, 0.52, 8.388], [5.052, 3.951, 6.532], [8.095, 9.594, 5.879], [8.754, 8.41, 8.444], [7.693, 2.091, 12.614], [3.924, 8.239, 10.938], [3.093, 2.753, 9.598], [2.573, 0.771, 5.848], [4.541, 2.48, 6.983], [5.128, 10.182, 6.012], [2.698, 9.196, 11.602], [10.483, 2.021, 11.607], [9.553, 8.309, 12.784], [8.17, 9.3, 12.666], [7.084, 4.682, 9.916], [6.812, 6.797, 13.438], [3.831, 2.672, 12.439], [2.86, 4.34, 9.978], [1.667, 5.422, 12.405], [2.347, 10.496, 7.284], [6.629, 0.591, 10.777], [4.578, 6.407, 7.762], [10.164, 4.486, 9.753], [0.309, 3.388, 10.778], [6.656, 5.799, 11.064], [6.562, 3.247, 10.468], [7.896, 7.128, 7.93], [5.435, 1.147, 6.694], [3.135, 2.264, 6.186], [9.962, 4.317, 6.975], [8.503, 8.8, 9.952], [4.354, 2.448, 8.589], [2.32, 7.533, 7.673], [6.473, 6.124, 6.004], [8.878, 5.3, 6.251], [1.109, 0.936, 5.167], [3.994, 8.555, 9.364], [0.96, 6.769, 8.148], [9.624, 3.639, 8.421], [4.681, 8.892, 6.898], [5.628, 5.337, 7.155], [1.814, 1.961, 8.965], [3.78, 10.468, 5.088], [10.599, 9.038, 11.783], [3.954, 4.287, 12.307], [1.138, 9.962, 9.575], [5.449, 6.29, 21.457], [6.704, 2.788, 23.039], [8.235, 4.634, 18.185], [5.728, 2.797, 19.277], [8.172, 6.292, 21.644], [5.45, 2.789, 21.457], [5.412, 1.039, 23.414], [2.994, 8.014, 18.055], [5.41, 8.045, 23.413], [9.659, 3.258, 17.695], [2.598, 4.16, 16.056], [6.855, 8.053, 19.6], [0.157, 4.541, 23.405], [9.288, 8.041, 21.932], [1.522, 8.003, 19.544], [6.825, 4.523, 19.654], [6.938, 3.201, 17.49], [3.207, 1.066, 18.062], [5.289, 9.929, 16.058], [6.706, 9.787, 23.039], [9.481, 4.619, 19.837], [2.924, 2.791, 21.653], [5.452, 9.786, 21.455], [9.286, 4.54, 21.931], [0.158, 1.04, 23.406], [4.436, 9.818, 17.949], [8.174, 9.79, 21.645], [4.28, 4.563, 19.764], [6.978, 6.248, 17.716], [4.036, 8.043, 21.943], [5.377, 8.972, 14.383], [7.853, 8.039, 23.462], [2.598, 4.541, 23.465], [4.287, 7.986, 19.747], [5.41, 4.543, 23.414], [4.327, 2.854, 17.826], [7.851, 4.541, 23.457], [1.449, 9.789, 23.039], [1.504, 4.591, 19.489], [0.156, 8.04, 23.406], [6.846, 9.2, 17.2], [6.361, 1.01, 15.708], [5.609, 6.255, 19.318], [5.154, 3.685, 15.047], [0.229, 2.927, 19.315], [0.2, 6.285, 21.449], [4.271, 6.224, 17.766], [1.45, 6.288, 23.037], [6.705, 6.291, 23.038], [9.954, 1.019, 19.654], [1.798, 2.421, 18.243], [2.942, 2.208, 13.694], [9.287, 1.041, 21.933], [2.922, 9.793, 21.653], [2.598, 1.041, 23.468], [2.922, 6.292, 21.651], [0.197, 2.788, 21.451], [7.853, 1.039, 23.46], [4.038, 1.041, 21.944], [6.77, 1.006, 19.19], [8.212, 7.909, 18.092], [0.261, 9.625, 19.287], [5.804, 9.786, 19.414], [4.038, 4.543, 21.942], [9.474, 7.971, 19.803], [2.944, 4.556, 18.049], [3.354, 8.435, 16.096], [0.199, 9.786, 21.451], [8.17, 2.79, 21.645], [1.451, 2.79, 23.037], [2.596, 8.041, 23.466], [0.42, 6.312, 19.26], [4.682, 6.231, 15.014], [2.027, 9.822, 14.424], [0.452, 5.453, 14.497], [8.284, 3.042, 15.04], [1.782, 6.347, 17.677], [6.431, 8.563, 12.977], [3.581, 2.766, 15.335], [4.249, 1.062, 19.827], [5.305, 8.646, 11.588], [9.657, 9.29, 17.662], [1.859, 10.045, 18.136], [9.506, 6.27, 17.748], [10.297, 8.143, 14.19], [8.223, 10.284, 10.903], [10.093, 2.634, 13.116], [6.543, 2.814, 15.709], [3.583, 0.95, 16.029], [8.6, 0.978, 17.035]]}, "run_times": ["melt and quench of 2 cells with the learned potential PET-MAD, 64 runs (162 atoms): 2,363 to 5,085 s each on 4 vCPUs (AMD EPYC, Intel Xeon).", "r²SCAN relaxation, 128 runs (162 atoms): 105 to 721 s each on 16 vCPUs (AMD EPYC, Intel Xeon).", "HSE06 single point, 4 runs (162 atoms): 420 to 1,134 s each on 16 vCPUs (AMD EPYC, Intel Xeon)."]}